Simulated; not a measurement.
{"formula": "La5Ni2Bi", "space_group": "I4/mcm", "property": "a calculation that gave no result", "of": {"calculation": "the spins' linear response", "settings": {"transition": "Curie", "functional": "r2SCAN"}}, "method": {"name": "the spins' linear response, for the crystal as relaxed in r²SCAN", "program": "dft"}, "caution": "The crystal's structure or ground state is in some doubt; see the notes after the results.", "structure": {"cell": {"a": 8.149, "c": 13.975}, "sites": [["La", "4c", 0, 0, 0], ["La", "16l", 0.1527, 0.6527, 0.1337], ["Ni", "8h", 0.3599, 0.8599, 0], ["Bi", "4a", 0, 0, 0.25]], "relaxed_in": "r²SCAN", "starting_structure": "a calculated one from the Alexandria database"}, "ground_state": {"method": "r²SCAN", "program": "dft", "energy_above_hull_meV_per_atom": 57, "magnetic_order": "ferromagnetic"}, "notes_on_the_results": {"notes": ["The calculation in r²SCAN gave no ordering temperature. The response couldn't be completed, as happens where a moment dies on the finer mesh or the state is unstable, so there are no values.", "The remaining notes are on the crystal's structure and ground state.", "DFT often gives a metal weak moments that the real one lacks, so this one's may not be real."]}, "run_times": {"this_calculation": ["r²SCAN single point (16 atoms, 32 k-points, spin-polarised, light settings): 54 s on 4 vCPUs (Intel Xeon).", "r²SCAN single point with exchange couplings, stopped by an error (16 atoms, 6×6×6 k-mesh, spin-polarised): 2.4 min on 16 vCPUs (Intel Xeon).", "Together these used 42 vCPU-minutes."]}}